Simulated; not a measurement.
{"formula": "SrZrO3", "space_group": "Cmcm", "property": "quasiparticle band gap", "method": {"name": "G₀W₀ from r²SCAN, without phonons or spin–orbit coupling, but for the values that name the coupling", "program": "dft", "known_error": "In our tests on 47 oxides of early transition metals, G₀W₀ from r²SCAN was nearly always too wide: by 0.3 eV on average against ten band gaps, and by 1.2 against 37 edges of absorption. With Ti, V or Cr that is probably partly because our basis is incomplete."}, "notes": ["For the gap with spin–orbit coupling, each band edge is moved as the coupling moves it in r²SCAN.", "Excitons absorb light below this gap: by some tens of meV in a covalent semiconductor, by up to several tenths of an eV in an oxide, and by 1 to 4 eV where molecular ions or separate groups, such as NO₂⁻ or VO₄³⁻, hold them.", "The DFT code gives the quasiparticle levels, and our own scripts extrapolate them in plane waves and k-points and interpolate them onto a denser mesh of k-points.", "Coordinates of k are in the reciprocal axes of the conventional cell.", "The remaining notes are on the crystal's structure and ground state.", "A real form can lie above another if it is made at high pressure or temperature. DFT can also misrank two forms, as r²SCAN puts rutile above anatase, and hcp Co above bcc."], "caution": "Some of these results are doubtful; see the notes after them.", "values": {"band_gap_eV": 5.7, "gap_type": "direct, or nearly so", "valence_top_at": "Γ", "conduction_bottom_at": "Γ", "least_direct_gap_eV": 5.7, "numerical_error_eV": 0.08, "quasiparticle_weight_at_valence_top": 0.77, "quasiparticle_weight_at_conduction_bottom": 0.82, "gap_between_the_same_states_in_r²SCAN_eV": 4.11, "gap_between_the_same_states_with_bare_exchange_eV": 14.2, "band_gap_with_spin_orbit_eV": 5.69, "least_direct_gap_with_spin_orbit_eV": 5.69}, "structure": {"cell": {"a": 8.176, "b": 8.267, "c": 8.24}, "sites": [["Sr", "4c", 0, 0.0063, 0.25], ["Sr", "4c", 0, 0.5116, 0.25], ["Zr", "8d", 0.25, 0.25, 0], ["O", "8e", 0.2088, 0, 0], ["O", "8f", 0, 0.2882, 0.0443], ["O", "8g", 0.2036, 0.7453, 0.25]], "relaxed_in": "r²SCAN", "starting_structure": "a calculated one from the Materials Project"}, "ground_state": {"method": "r²SCAN", "program": "dft", "energy_above_hull_meV_per_atom": 7, "band_gap_eV": 4.1, "magnetic_order": "none"}, "notes_on_the_results": {"notes": ["Other k-points, in another valley or along a flat band, lie so near an edge in energy that whether the gap is direct is too close to tell. Taken at face value, the valence band is about as high at a point near k = (0.33, 0, 0) as at Γ.", "In r²SCAN the valence-band top is at a point near k = (0.33, 0, 0), where G₀W₀'s band is too near its own top to tell which is higher.", "On 27 k-points, with the screening and the empty bands cut off at 100 eV, G₀W₀'s gap is an unconverged 5.31 eV. Extrapolating the mesh, from 8 and 27 points, changes that by +0.01 eV. Extrapolating the basis, by runs with harder PAW files and cutoffs of up to 260 eV on a coarser mesh, and by a remainder that is fitted to higher cutoffs in small cells, changes it by +0.38 eV. The numerical error is about ±0.08 eV, mostly from the basis.", "Spin–orbit coupling changes r²SCAN's gap by under 0.02 eV.", "The remaining notes are on the crystal's structure and ground state.", "The crystal lies 7 meV per atom above another structure of this formula, a measured one (COD 1528398) in space group Pnma."]}, "run_times": {"this_property": ["G₀W₀@r²SCAN quasiparticle energies with their ground state, 4 runs (20 atoms): from 17 s (2 k-points, 712 bands, 100 eV screening cutoff) to 54 s (2 k-points, 1,420 bands, 165 eV screening cutoff) on 4 vCPUs (AMD EPYC), summing to 2.4 min.", "G₀W₀@r²SCAN quasiparticle energies with their ground state, 2 runs (20 atoms): 24 s (3×3×3 k-mesh, 712 bands, 100 eV screening cutoff) and 44 s (2 k-points, 2,731 bands, 260 eV screening cutoff) on 16 vCPUs (AMD EPYC).", "r²SCAN single point with band energies, 2 runs (20 atoms, 32 k-points): 13 s (bands at 9 k-points) and 13 s (bands at 1 k-point) on 4 vCPUs (AMD EPYC).", "r²SCAN+SOC single point with band energies (20 atoms, 32 k-points, with a search for the band edges over many further k-points): 17 s on 16 vCPUs (AMD EPYC).", "Together these used 34 vCPU-minutes."]}}